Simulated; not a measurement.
{"formula": "KTeOF3", "space_group": "P4_2/n", "property": "relaxed structure and formation energy", "method": {"name": "r²SCAN", "program": "our DFT code", "known_error": "On oxides and halides in our tests, it missed measured formation enthalpies by 0.07 eV per atom and volumes by 1% on average. Its competing phases and elements may have used any of our builds. Put on one zero, their energies agreed within 0.13 meV per atom in nine of ten, but about one magnetic run in fifty ended in another state."}, "notes": ["A learned potential took the relaxation's first steps, and DFT finished it. No distortion of lower symmetry was looked for, except any that an order of spins or orbitals brings, so the crystal may be unstable against one.", "The values with spin–orbit coupling rest on a further run, with no atom moved. All the others leave it out. In our tests on six compounds, our DFT code and VASP differed by 0.01 eV per atom on average in the coupling's effect on the formation energy.", "The hull is built from a list of measured and predicted phases of these elements, in the same method. Most of those were relaxed by a learned potential and then loosely by DFT, which in a few left the potential's cell as it was.", "A label such as K1 counts that element's sites, in the structure's order.", "The formation energy is relative to bcc K, trigonal Te, O₂ molecules and F₂ molecules.", "The gap of a halide in r²SCAN is typically 25 to 35% too narrow, by our tests."], "structure": {"origin_choice": 2, "cell": {"a": 10.078, "c": 7.896}, "sites": [["K", "2a", 0.25, 0.25, 0.25], ["K", "2b", 0.25, 0.25, 0.75], ["K", "4c", 0, 0, 0], ["Te", "8g", 0.0939, 0.6192, 0.0397], ["O", "8g", 0.004, 0.0304, 0.6506], ["F", "8g", 0.0105, 0.2356, 0.3918], ["F", "8g", 0.0692, 0.256, 0.9887], ["F", "8g", 0.1055, 0.6888, 0.2796]], "relaxed_in": "r²SCAN", "before_relaxation": {"source": "a measured one from the Crystallography Open Database", "space_group": "P4_2/n", "origin_choice": 2, "cell": {"a": 10.08, "c": 7.896}, "sites": [["K", "2a", 0.25, 0.25, 0.25], ["K", "2b", 0.25, 0.25, 0.75], ["K", "4c", 0, 0, 0], ["Te", "8g", 0.0944, 0.6181, 0.0388], ["O", "8g", 0.0037, 0.0281, 0.6508], ["F", "8g", 0.0109, 0.2349, 0.396], ["F", "8g", 0.0658, 0.2565, 0.9865], ["F", "8g", 0.1094, 0.6886, 0.2749]]}}, "values": {"formation_energy_eV_per_atom": -2.296, "energy_above_hull_meV_per_atom": 0, "cohesive_energy_eV_per_atom": 3.73, "band_gap_eV": 4.88, "gap_is_direct": false, "least_direct_gap_eV": 4.9, "density_g_per_cm3": 3.97, "volume_Å3_per_atom": 16.71, "magnetic_order": "none", "formation_energy_with_spin_orbit_eV_per_atom": -2.285, "band_gap_with_spin_orbit_eV": 4.82, "least_direct_gap_with_spin_orbit_eV": 4.85, "dimensions_of_bonding": 3, "is_polar": false, "nearest_neighbours_Å": {"Te–O": 1.92, "Te–F": 2.01, "K–F": 2.62}, "neighbours": {"K1": "8 F (4 at 2.66 and 4 at 2.75 Å) [KF₈ triangular dodecahedron]", "K2": "4 F at 2.62 Å [KF₄, with angles of 88 and 121°]", "K3": "6 F (2 at 2.67, 2 at 2.79 and 2 at 2.80 Å) and 2 O at 2.78 Å", "Te": "2 O at 1.92 and 2.05 Å and 3 F (1 at 2.01, 1 at 2.02 and 1 at 2.08 Å)", "O": "2 Te at 1.92 and 2.05 Å (104° apart) and 1 K at 2.78 Å", "F1": "1 Te at 2.01 Å and 2 K at 2.66 and 2.80 Å", "F2": "1 Te at 2.08 Å and 3 K (1 at 2.62, 1 at 2.67 and 1 at 2.75 Å)", "F3": "1 Te at 2.02 Å and 1 K at 2.79 Å"}, "shortest_distances_of_other_pairs_Å": {"K–K": 3.95}, "lowest_mixture_of_other_formulas": [{"formula": "KTeF5", "space_group": "Pbcm", "share_of_atoms": 0.438, "formation_energy_eV_per_atom": -2.576, "structure_is_from": "the Materials Project"}, {"formula": "K2TeOF4", "space_group": "Cmcm", "share_of_atoms": 0.333, "formation_energy_eV_per_atom": -2.445, "structure_is_from": "the Materials Project"}, {"formula": "KTe3O6F", "space_group": "R-3", "share_of_atoms": 0.229, "formation_energy_eV_per_atom": -1.418, "structure_is_from": "the Materials Project"}], "energy_above_that_mixture_meV_per_atom": -29}, "measured": ["Measured at an unlisted temperature: a = 10.080 Å and c = 7.896 Å (Keßler and Jansen, Zeitschrift für anorganische und allgemeine Chemie 627, 1782, 2001; COD 1536507). The relaxed volume is the same. In the measured cell, the relaxed fractional coordinates put every atom within 0.06 Å of its measured place.", "Measured: volume 16.71 Å³/atom (diffraction)."], "notes_on_the_results": {"notes": ["Its formula gives only the ratio of its atoms. Judged by their distances, some form Te2O2F6 groups.", "Through its 2 O and 3 F, Te shares an edge with 1 Te. That count leaves out K.", "Learned potentials relaxed some other structures of this formula and put them higher, and DFT didn't calculate them. The nearest is in space group P2_1, and is estimated to lie about 110 meV per atom higher.", "The relaxed crystal is itself among the listed phases, one from the Materials Project, and the Materials Project or the COD lists a sample in its space group.", "No moments survive from a start with parallel spins.", "The band gap is indirect, from a point near k = (0.5, 0.5, 0.12) to Γ. The least direct gap lies at Γ. Here k is in the reciprocal axes of the conventional cell."]}, "run_times": {"relaxation_and_ground_state": ["The learned potential PET-MAD, first guess at the structure, which DFT may not use (48 atoms): 16 s on 4 vCPUs (AMD EPYC).", "Our DFT code, r²SCAN single point, 2 runs (48 atoms): 14 s (54 k-points) and 17 s (3×3×3 k-mesh, spin-polarised) on 16 vCPUs (AMD EPYC).", "Our DFT code, r²SCAN single point (48 atoms, 8 k-points): 22 s on 4 vCPUs (AMD EPYC).", "Our DFT code, r²SCAN relaxation (48 atoms, 3×3×3 k-mesh, 7 steps): 22 s on 16 vCPUs (AMD EPYC).", "Our DFT code, r²SCAN single point with band energies, 3 runs (48 atoms, 3×3×3 k-mesh): from 11 s (bands at 6 k-points) to 26 s (bands at 34 k-points) on 16 vCPUs (AMD EPYC), summing to 54 s.", "Our DFT code, r²SCAN+SOC single point with band energies (48 atoms, 8 k-points, bands at 11 k-points): 50 s on 16 vCPUs (AMD EPYC).", "Together these used 44 vCPU-minutes."]}}